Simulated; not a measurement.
{"formula": "SrCu4As2", "space_group": "R-3m", "property": "Seebeck coefficient against doping and temperature", "of": {"carriers": "electrons"}, "method": {"name": "Boltzmann equation at a constant relaxation time, on HSE06's bands with spin–orbit coupling, as our own script fitted them to its levels and r²SCAN's", "program": "The DFT code and BoltzTraP2 26.3.1", "known_error": "In our tests on five undoped semimetals at 300 K, it had the wrong sign in two, and missed the measured coefficients by 8 to 79 μV/K, while it gave another, Fe₂VAl, a false gap of about 1 eV. In later tests with the DFT code on ScAs and WSi₂, whose bands overlap by over 1 eV, it had the right signs, and missed their small coefficients by up to 7 μV/K. Our only test on a doped crystal whose bands overlap by over 0.1 eV in r²SCAN was Cu₃SbSe₄, which is really a semiconductor, and there it missed measured coefficients by up to 370 μV/K."}, "notes": ["Each mass is that of one parabolic band with as many electrons and the same conductivity or Seebeck coefficient. Those are of the electrons alone, and count the undoped crystal's own among them.", "The values without an axis are for grains of all orientations side by side.", "While one sign of carrier conducts, the coefficient depends on how the relaxation time changes with energy, and not on its length. The second set of values has scattering in proportion to the density of states, which in doped crystals missed measurements by more, nearly always falling short, and sometimes had the wrong sign. Among undoped semimetals it had the measured sign in CoSi, NbP, NbAs, TaAs and ScAs, but on r²SCAN's bands not in Fe₂VAl.", "Doping only moves the Fermi level in the static crystal's bands, which is crude at 10²¹ per cm³. Phonon drag and polarons are left out, and whether the crystal can be so doped or so heated isn't calculated."], "caution": "Some of these results are doubtful; see the notes after them.", "structure": {"cell": {"a": 4.159, "c": 23.598}, "sites": [["Sr", "3a", 0, 0, 0], ["Cu", "6c", 0, 0, 0.1447], ["Cu", "6c", 0, 0, 0.4412], ["As", "6c", 0, 0, 0.2476]], "relaxed_in": "r²SCAN", "starting_structure": "a measured one from the Crystallography Open Database"}, "values": {"net_doping_per_cm3": [1e+18, 1e+19, 1e+20, 1e+21], "seebeck_coefficient_microvolt_per_K": {"300 K": [-10, -10, -11, -12], "600 K": [-18, -18, -18, -20], "900 K": [-21, -21, -22, -27]}, "seebeck_coefficient_with_scattering_by_density_of_states_microvolt_per_K": {"300 K": [14, 14, 13, -10], "600 K": [16, 16, 14, -11], "900 K": [11, 11, 10, -13]}, "seebeck_coefficient_by_axis_microvolt_per_K": {"a": {"300 K": [0, -1, -2, -5], "600 K": [1, 1, 0, -6], "900 K": [4, 3, 2, -6]}, "c": {"300 K": [-36, -36, -35, -24], "600 K": [-67, -67, -64, -46], "900 K": [-90, -90, -87, -64]}}, "conductivity_over_relaxation_time_1e18_per_ohm_m_s": {"300 K": [130, 130, 130, 150], "600 K": [130, 130, 130, 150], "900 K": [130, 130, 130, 150]}, "conductivity_over_relaxation_time_by_axis_1e18_per_ohm_m_s": {"a": {"300 K": [140, 140, 140, 140], "600 K": [140, 140, 140, 140], "900 K": [140, 140, 140, 150]}, "c": {"300 K": [100, 110, 110, 170], "600 K": [100, 100, 110, 160], "900 K": [100, 100, 110, 160]}}, "undoped_seebeck_coefficient_microvolt_per_K": {"300 K": -10, "600 K": -18, "900 K": -21}, "undoped_seebeck_coefficient_with_scattering_by_density_of_states_microvolt_per_K": {"300 K": 14, "600 K": 16, "900 K": 11}, "undoped_seebeck_coefficient_by_axis_microvolt_per_K": {"a": {"300 K": 0, "600 K": 1, "900 K": 4}, "c": {"300 K": -36, "600 K": -67, "900 K": -90}}, "undoped_conductivity_over_relaxation_time_1e18_per_ohm_m_s": {"300 K": 130, "600 K": 130, "900 K": 130}, "undoped_conductivity_over_relaxation_time_by_axis_1e18_per_ohm_m_s": {"a": {"300 K": 140, "600 K": 140, "900 K": 140}, "c": {"300 K": 100, "600 K": 100, "900 K": 100}}, "undoped_carriers_of_each_sign_per_cm3": {"300 K": 7.4e+20, "600 K": 7.7e+20, "900 K": 8.2e+20}, "fermi_level_above_the_conduction_band_bottom_eV": {"300 K": [0.29, 0.29, 0.31, 0.4], "600 K": [0.28, 0.29, 0.3, 0.4], "900 K": [0.28, 0.28, 0.29, 0.4]}, "conductivity_mass_in_electron_masses": {"300 K": [0.32, 0.32, 0.33, 0.37], "600 K": [0.33, 0.33, 0.34, 0.38], "900 K": [0.35, 0.35, 0.36, 0.39]}, "seebeck_mass_in_electron_masses": {"300 K": [1.1, 1.2, 1.2, 1.2], "600 K": [1.1, 1.1, 1.1, 1.1], "900 K": [1.1, 1.1, 1.1, 1.1]}, "highest_power_factor_over_relaxation_time_1e10_W_per_m_K2_s": {"300 K": 2.4, "600 K": 6.3, "900 K": 11}, "doping_at_that_power_factor_per_cm3": {"300 K": 6e+20, "600 K": 9e+20, "900 K": 1e+21}, "seebeck_coefficient_at_that_power_factor_microvolt_per_K": {"300 K": -13, "600 K": -21, "900 K": -27}, "overlap_of_these_bands_eV": 0.73}, "ground_state": {"method": "r²SCAN", "program": "dft", "energy_above_hull_meV_per_atom": 28, "magnetic_order": "none"}, "notes_on_the_results": {"notes": ["The bands are r²SCAN's, corrected by a fit to HSE06's own levels at 52 k-points. Near the edges the fit misses a point that is left out of it by about 20 meV, on average.", "The bands have an overlap of 0.73 eV, against an overlap of 0.86 eV in r²SCAN with spin–orbit coupling. A narrow gap or an overlap can change much with the method, and these results with it. HSE06 was made self-consistent on a thin k-mesh, which can widen a narrow gap by about 0.05 eV.", "Within 0.3 eV of their bottom, the conduction bands have minima at the zone-boundary point k = (0, 0.5, 1) (3 valleys). Here k is in the reciprocal axes of the conventional cell. Near the valence band's top the fit misses one of HSE06's own levels by 43 meV. Valleys with a barrier of under 15 meV between them count as one.", "BoltzTraP2 interpolated the bands from 785 k-points that symmetry leaves distinct, and misses further points in and around the overlap by about 4 meV.", "If the real crystal has a gap, even HSE06 may leave it too narrow or closed, since the structure was relaxed without one, which can move the bonds that set it.", "The undoped crystal's own electrons and holes change the coefficient by 10 μV/K or more up to 10²¹ per cm³ at 300 K, up to 10²¹ at 600 K and up to 10²¹ at 900 K, and the second set's often at heavier doping and lower temperature too. Those values hang on the overlap, and on giving electrons and holes the same relaxation time.", "The undoped values hang on the overlap, and the coefficient above all on the assumption that electrons and holes have the same relaxation time. At 300, 600 and 900 K the two sets disagree even in its sign, so the bands alone don't settle it.", "The highest power factor is sought among the dopings of 10¹⁷ to 10²¹ per cm³ that give the coefficient the carriers' own sign, and leave the Fermi level within 0.5 eV of the overlap. At 900 K it is still rising at one of those limits. At 300, 600 and 900 K its coefficient is under 100 μV/K in size, so the carriers' own conduction of heat would leave a poor thermoelectric."]}, "run_times": {"this_property": ["r²SCAN+SOC single point with band energies, 12 runs (7 atoms, 500 k-points): from 12 s (bands at 8 k-points) to 44 s (bands at 127 k-points) on 16 vCPUs (AMD EPYC), summing to 4.9 min.", "Gaussian-process model of a hybrid's correction to the bands, 4 runs: 2 s each on 4 vCPUs, summing to 8 s.", "HSE06+SOC single point with band energies, 3 runs (7 atoms, 32 k-points, light settings): from 4.8 min (bands at 13 k-points) to 6.3 min (bands at 18 k-points) on 16 vCPUs (AMD EPYC), summing to 16 min.", "BoltzTraP2, band interpolation and Boltzmann transport (7 atoms, 8 bands, 785 irreducible k-points): 32 s on 4 vCPUs (Intel Xeon).", "BoltzTraP2, band interpolation and search for valleys (7 atoms, 8 bands, 785 irreducible k-points): 28 s on 4 vCPUs (Intel Xeon).", "Together these used 5.7 vCPU-hours."]}}